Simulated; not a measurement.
{"formula": "LiZnCrF6", "space_group": "P-31c", "property": "effective masses", "method": {"name": "r²SCAN+U without spin–orbit coupling or phonons, as the bare bands' conductivity masses, averaged over each edge's carriers at 300 K", "program": "The DFT code and BoltzTraP2 26.3.1"}, "notes": ["A carrier's mass is the harmonic mean over directions.", "The distance to the next band is the least at one k-point, among the states within 0.1 eV of the edge.", "A density-of-states mass is that of one band with both spins which would hold as many carriers.", "The moments are held in their order, which a real crystal may have lost at 300 K. Another order, even of nearly the same energy, can halve or double a heavy mass.", "These masses can depend strongly on the U, and with the same U two codes differed by a quarter in one of our tests. Real carriers in such a crystal may hop as small polarons, which are left out.", "Coordinates of k are in the reciprocal axes of the conventional cell.", "The remaining notes are on the crystal's structure and ground state.", "In our tests on five chlorides and bromides, the gap in r²SCAN with a U was up to 1.5 eV too narrow. We have tested no fluoride, whose gap may be several eV too narrow.", "r²SCAN+U can choose the wrong magnetic order, or give one to a crystal that really has none."], "caution": "Some of these results are doubtful; see the notes after them.", "values": {"electron_mass_mₑ": 5.2, "electron_masses_by_direction_mₑ": {"in the ab plane": 9.0, "along c": 2.8}, "electron_density_of_states_mass_mₑ": 7.2, "effective_density_of_conduction_states_at_300_K_per_cm3": 4.9e+20, "conduction_bottom_at": "near k = (0.67, −0.33, 0.3)", "distance_to_the_next_conduction_band_of_its_spin_eV": 0.03, "distance_to_the_conduction_bottom_of_the_other_spin_eV": 0.87, "hole_mass_mₑ": 21, "hole_masses_by_direction_mₑ": {"in the ab plane": 28, "along c": 14}, "hole_density_of_states_mass_mₑ": 22, "effective_density_of_valence_states_at_300_K_per_cm3": 2.6e+21, "valence_top_at": "near k = (0.54, −0.25, 0.34)", "distance_to_the_next_valence_band_of_its_spin_eV": 0.0, "distance_to_the_valence_top_of_the_other_spin_eV": 1.55}, "structure": {"cell": {"a": 4.956, "c": 8.89}, "sites": [["Li", "2c", "1/3", "2/3", 0.25], ["Zn", "2b", 0, 0, 0], ["Cr", "2d", "2/3", "1/3", 0.25], ["F", "12i", 0.0115, 0.345, 0.6309]], "relaxed_in": "r²SCAN+U (U = 1 eV on Cr)", "starting_structure": "a guess, made by putting other elements into another crystal's structure, and relaxing or resizing it with learned potentials"}, "ground_state": {"method": "r²SCAN+U", "program": "dft", "energy_above_hull_meV_per_atom": 0, "magnetic_order": "ferromagnetic", "kind_of_order_is_decided_in_this_method": false}, "notes_on_the_results": {"notes": ["The conduction band comes within 0.02 eV of its bottom at a point near k = (0.54, −0.25, 0.34) too.", "The remaining notes are on the crystal's structure and ground state.", "The magnetic order is undecided, since the lowest states are too close to rank with confidence.", "The gap depends on the order: in r²SCAN+U and on the same k-points, another state, with opposed spins and no net moment, has a gap that is 0.10 eV wider."], "on_the_method": {"known_error": "We have no test on magnets or on bands as narrow as its electrons' and holes', whose masses depend strongly on the functional and the U, and whose real carriers often hop as small polarons."}}, "run_times": {"this_property": ["r²SCAN+U single point with band energies, 6 runs (18 atoms, 320 k-points, spin-polarised): from 16 s (bands at 320 k-points) to 59 s (bands at 271 k-points) on 16 vCPUs, summing to 2.7 min.", "BoltzTraP2, band interpolation and Boltzmann transport (18 atoms, 10 bands, 417 irreducible k-points): 10 s on 4 vCPUs (AMD EPYC).", "Together these used 43 vCPU-minutes."]}}